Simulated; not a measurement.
{"formula": "La3Pt2Ge4", "space_group": "C2/m", "property": "optical response and colour of a metal", "method": {"name": "r²SCAN", "program": "dft", "known_error": "In our tests on 21 metals, its reflectance near 633 nm missed the measured one by 4 percentage points in the median, but by 19 to 28 in copper, TiN and AuAl₂, and in an earlier test by 38 in VN."}, "notes": ["The spectrum is that of independent particles, without local fields or spin–orbit coupling. The free electrons' damping isn't calculated, but taken as 0.1 eV. The transitions between bands are smeared by 0.1 eV, and their lifetimes, which would smooth peaks and dips, are left out.", "A reflectance is a flat surface's at normal incidence, and the colour is that of its mirror reflection in daylight. They and ε are means over polarisations. The film is free-standing and has that mean ε, and the sunlight is AM1.5G. The sphere is far smaller than the wavelength, and a value for a range is a mean over photon energy.", "r²SCAN misplaces the f levels of La, so the transitions from or to them are unreliable.", "The lowest plasmon is taken as the first energy at which ε₁ rises through zero with an ε₂ under 2, or under 5 if that zero is sharp. The strongest peak of energy loss can lie far higher. Over 8 eV ε₁ often grazes zero, so the plasmon can be many eV wide, and another zero could have counted. Its energy hasn't been tested against measurement."], "caution": "The crystal's structure or ground state is in some doubt; see the notes after the results.", "values": {"unscreened_plasma_energy_of_free_electrons_eV": 2.9, "least_unscreened_plasma_energy_over_polarisations_eV": 2.17, "polarisation_of_plasmon_and_onset": "in the direction in which the crystal conducts best", "lowest_plasmon_eV": 13.74, "interband_onset_eV": null, "reflectance_percent": {"450 nm": 44, "550 nm": 48, "633 nm": 50, "650 nm": 51}, "permittivity_at_633_nm": {"ε1": 0.96, "ε2": 17}, "interband_ε2": {"0.5 eV": 58, "0.75 eV": 43, "1 eV": 32, "1.25 eV": 25, "1.5 eV": 21, "2 eV": 17, "3 eV": 13, "5 eV": 8.7}, "colour_CIELAB": {"L*": 75, "a*": 0, "b*": 4, "C*": 4}, "sunlight_absorbed_by_an_opaque_piece_percent": 46, "daylight_through_a_10_nm_film_percent": 28, "width_of_hyperbolic_range_eV": 0.0, "absorption_of_a_small_sphere_in_water_um2_per_um3": {"400 to 700 nm": 16, "700 to 1350 nm": 6.1}, "mean_interband_ε2_from_800_to_2500_nm": 34}, "structure": {"cell": {"a": 11.365, "b": 4.389, "c": 8.765, "beta": 110.7}, "sites": [["La", "2a", 0, 0, 0], ["La", "4i", 0.3824, 0, 0.3197], ["Pt", "4i", 0.3329, 0, 0.6887], ["Ge", "4i", 0.1247, 0, 0.414], ["Ge", "4i", 0.2757, 0, 0.9366]], "relaxed_in": "r²SCAN", "starting_structure": "a calculated one from the Alexandria database"}, "ground_state": {"method": "r²SCAN", "program": "dft", "energy_above_hull_meV_per_atom": 85, "magnetic_order": "none"}, "notes_on_the_results": {"notes": ["The free electrons' plasma energy is 2.90 eV (3.4 along b, 3.1 at 30° from a and 2.2 at 51° from c). The plasmon is given for light polarised in the direction in which the crystal conducts best. That polarisation's ε₁ first rises through zero at 1.42 eV, but with an ε₂ of 22 that is too damped to count as a plasmon. The lowest zero that is sharp, or has little loss, is the plasmon at 13.74 eV.", "For light polarised in the direction in which the crystal conducts best, the ε₂ of the transitions between bands is already over 1 at 0.3 eV, the lowest energy that is looked at, so no onset is given. A clear window, in which it stays under 1 just above the plasmon, is looked for only where the plasmon lies under 5 eV.", "At 633 nm, by axis, ε is −1.5 + 18i along b, −0.18 + 17i at 32° from c and 4.5 + 18i at 53° from a. Depending on the polarisation, the reflectance runs from 46 to 53%, a contrast of 7 points.", "The absorption of a small sphere of it in water has no strong, clear peak between 0.5 and 5 eV, but rises to 52 μm² per μm³ by 5 eV. The sphere's plasmon needs ε₁ near −3.5 and a small ε₂.", "From 4.33 eV to 6.21 eV, ε₁ is negative for one polarisation and positive for another, and that is the widest of several such stretches. But to count as hyperbolic it has to be larger in size than ε₂ in both, and no such range is 0.05 eV wide. Within that stretch it comes nearest at 5.25 eV, where ε is −1.2 + 8.3i at 17° from c and 1.3 + 8.5i at 38° from a.", "The remaining notes are on the crystal's structure and ground state.", "Started from a learned potential's guess instead, DFT relaxes the crystal into another form, with space group C2/m and 23.30 Å³ per atom, which is 85 meV per atom lower.", "The crystal lies 85 meV per atom above another structure of this formula, one built by analogy with a form of Ac₃Pt₂Ge₄, in space group C2/m too but with its atoms arranged differently."]}, "run_times": {"this_property": ["r²SCAN single point with independent-particle optics (9 atoms, 288 k-points, 168 bands, k·p interpolation between the k-points): 3.9 min on 4 vCPUs (Intel Xeon)."]}}